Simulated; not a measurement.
{"formula": "Zn3O(SO4)2", "space_group": "P2_1/m", "property": "point defect", "of": {"defect": "interstitial H"}, "method": {"name": "HSE06 supercell at one k-point, with the atoms held where r²SCAN left them after a search in PBEsol, and corrected for its size", "program": "VASP 6.6.1, with our DFT code for the band gap and the permittivities, and pydefect 0.10.1 for the correction", "known_error": "Hydrogen's levels were 0.09 eV from measured ones on average in eight semiconductors, though in wide gaps it came out deep where a shallow state is also seen."}, "notes": ["Charges from +1 to −1 were calculated, in a supercell of 84 atoms whose images lie 9.9 Å apart. There, at one mean-value k-point, away from Γ, VASP relaxed twelve defect structures with PBEsol, and then, with r²SCAN, the best at each charge that the defect held. A relaxation stops, often at its first step in the second functional, once it is predicted to gain under 4 meV more in the first or 8 meV in the second, and that gain is counted. One that runs out of steps may have up to 50 meV left. The size correction (after Kumagai and Oba) uses a static permittivity of 7.2 to 14.0 by axis.", "Only its likeliest places were calculated, so a lower one may have been missed. Only the nearest neighbours are listed, so longer bonds may be left out.", "The remaining notes are on the crystal's structure and ground state.", "The gap in r²SCAN is typically 20 to 30% too narrow, by our tests."], "caution": "Some of these results are doubtful; see the notes after them.", "values": {"host_band_gap_eV": 5.62, "stable_charges": [1, -1], "transition_levels": [{"charges": "+1/-1", "above_valence_band_eV": 3.99, "below_conduction_band_eV": 1.63}]}, "structure": {"cell": {"a": 7.397, "b": 6.651, "c": 7.934, "beta": 117.83}, "sites": [["Zn", "2a", 0, 0, 0], ["Zn", "2e", 0.1662, 0.25, 0.7778], ["Zn", "2e", 0.3743, 0.25, 0.2572], ["S", "2e", 0.5556, 0.25, 0.7143], ["S", "2e", 0.8489, 0.25, 0.3], ["O", "2e", 0.1301, 0.25, 0.008], ["O", "2e", 0.3983, 0.25, 0.5135], ["O", "2e", 0.4529, 0.25, 0.8351], ["O", "2e", 0.6333, 0.25, 0.2556], ["O", "2e", 0.9775, 0.25, 0.506], ["O", "4f", 0.1085, 0.5698, 0.7869], ["O", "4f", 0.3108, 0.5703, 0.2422]], "relaxed_in": "r²SCAN", "starting_structure": "a measured one from the Crystallography Open Database"}, "ground_state": {"method": "r²SCAN", "program": "our DFT code", "energy_above_hull_meV_per_atom": 6, "magnetic_order": "none"}, "notes_on_the_results": {"notes": ["VASP then ran HSE06 on four of the defect's structures and on the perfect cell, with the atoms held. Those are the states that were stable in r²SCAN or might become so, and the hybrid hasn't tested any other charge. The valence-band top is the perfect cell's highest level, moved by r²SCAN's step from its k-point to the true top, and the gap of 5.6 eV is HSE06's by our DFT code.", "As the Fermi level rises through the gap, the defect's charge goes from +1 to −1. (+1/−1) lies 3.99 eV above the valence-band top and 1.63 eV below the conduction-band bottom. It takes more than one electron at once (negative U), and there the charge 0 lies 1.35 eV higher.", "Counting from the valence-band top, the study from r²SCAN's energies, in the same gap, has (+1/−1) at 3.87 eV.", "At a charge of +1, it has 1 O at 1.09 Å. At a charge of −1, it has 2 Zn at 1.70 to 1.73 Å, and one O atom has moved 0.9 Å away from it.", "HSE06 often makes so wide a gap too narrow, by a few tenths of an eV or, in the widest, by over 2 eV, so levels may lie further from one edge or both than is given, and one just inside the true gap may be missed."]}, "run_times": {"this_property": ["Our DFT code, r²SCAN single point (28 atoms, 36 k-points): 11 s on 4 vCPUs (AMD EPYC).", "Our DFT code, HSE06 single point (28 atoms, 20 k-points): 59 s on 16 vCPUs (AMD EPYC).", "Our DFT code, r²SCAN single point with band energies (28 atoms, 64 k-points, bands at 4 k-points): 9 s on 16 vCPUs (AMD EPYC).", "Our DFT code, r²SCAN DFPT Γ-point phonons, permittivity and Born charges with their ground state (28 atoms, 36 k-points, further k-points of its own for the field's response): 91 s on 16 vCPUs (AMD EPYC).", "pydefect, finite-size charge corrections, 20 runs: 2 to 4 s each on 4 vCPUs (AMD EPYC), summing to 53 s.", "Its runs, timed or not, include those on the perfect crystal, and the semilocal search for the defect's structures."]}}